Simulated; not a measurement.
{"formula": "SnS2", "space_group": "P6_3mc", "property": "electric field gradients and quadrupole couplings", "method": {"name": "r²SCAN+rVV10", "program": "dft", "known_error": "In our tests on 74 crystals, 83 quadrupole couplings of various elements lay typically 10% from the measured ones, and within 25% four times in five, though small ones can be far off."}, "notes": ["The gradients are for atoms at rest. Vzz is the tensor's principal value of largest size. A coupling is the size of eQVzz/h, for the isotope's tabulated quadrupole moment Q (Stone, IAEA, INDC(NDS)-0833, 2021). A site's number counts its element's sites in the structure's order.", "Spin–orbit coupling is left out, which can move the gradients at and beside Sn. In our tests it moved some heavy elements' by next to nothing, and Bi's in Bi₂Se₃ by over half.", "The remaining notes are on the crystal's structure and ground state.", "The gap in r²SCAN+rVV10 is typically 20 to 30% too narrow, by our tests."], "structure": {"cell": {"a": 3.661, "c": 11.942}, "sites": [["Sn", "2b", "1/3", "2/3", 0], ["S", "2a", 0, 0, 0.1227], ["S", "2b", "1/3", "2/3", 0.3774]], "relaxed_in": "r²SCAN+rVV10", "starting_structure": "a calculated one from the Materials Project"}, "values": {"sites": {"Sn": {"Vzz_1e21_V_per_m2": 0.99, "asymmetry": 0.0}, "S1": {"Vzz_1e21_V_per_m2": -4.98, "asymmetry": 0.0, "Vzz_axis": "along c", "isotope": "33S", "quadrupole_coupling_size_MHz": 8.36, "highest_NQR_line_MHz": 4.18}, "S2": {"Vzz_1e21_V_per_m2": -4.93, "asymmetry": 0.0, "Vzz_axis": "along c", "isotope": "33S", "quadrupole_coupling_size_MHz": 8.28, "highest_NQR_line_MHz": 4.14}}}, "ground_state": {"method": "r²SCAN+rVV10", "program": "dft", "energy_above_hull_meV_per_atom": 0, "magnetic_order": "none"}, "notes_on_the_results": {"notes": ["By Löwdin's projections, S1's p orbital along the axis of Vzz holds 1.63 electrons, and the two across it 1.46 each on average; S2's p orbital along the axis of Vzz holds 1.63 electrons, and the two across it 1.46 each on average. These counts move charge from anions to cations, so they compare only between sites with like neighbours, and to about 0.03 electron. So small an imbalance says little about the gradient."]}, "run_times": {"this_property": ["r²SCAN+rVV10 single point with electric field gradients (6 atoms, 400 k-points): 5 s on 4 vCPUs (AMD EPYC).", "r²SCAN+rVV10 single point (6 atoms, 400 k-points): 8 s on 4 vCPUs (AMD EPYC).", "Together these used 52 vCPU-seconds."]}}